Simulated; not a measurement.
{"formula": "NaPrO2", "space_group": "I4_1/amd", "property": "band gap under pressure", "method": {"name": "r²SCAN, from cells of slightly less and more volume with the shape and atoms relaxed, at 0 K", "program": "our DFT code", "known_error": "In our tests of r²SCAN on nine mostly stiff crystals without moments, the gap's dE/d ln V was on average 1.0 eV from the measured one and its dE/dP 7 meV per GPa, though a soft crystal's error per GPa can be many times that; none of those tests used our PAW files with 4f in the core."}, "notes": ["With 4f held in the core, the band edges are those of the other electrons, and the real crystal may have a 4f level between them.", "The remaining notes are on the crystal's structure and ground state.", "Pr is calculated as trivalent, with its 4f electrons held in the core, so their moment and levels are left out. Its PAW file is pslibrary's, regenerated with an added f projector that was set by agreement with VASP.", "Pr's filled 4f level can really lie above the anions' bands, and narrow the gap greatly.", "The gap in r²SCAN is usually too narrow, unless a real 4f level lies inside it."], "caution": "The crystal's structure or ground state is in some doubt; see the notes after the results.", "structure": {"origin_choice": 2, "cell": {"a": 4.784, "c": 11.135}, "sites": [["Na", "4a", 0, 0.75, 0.125], ["Pr", "4b", 0, 0.25, 0.375], ["O", "8e", 0, 0.25, 0.156]], "relaxed_in": "r²SCAN", "starting_structure": "a calculated one from the Materials Project"}, "values": {"gap_slope_with_pressure_meV_per_GPa": 95.9, "gap_slope_with_log_volume_eV": -7.45, "least_direct_gap_slope_with_log_volume_eV": -7.4, "hydrostatic_bulk_modulus_GPa": 77.7}, "ground_state": {"method": "r²SCAN", "program": "our DFT code", "energy_above_hull_meV_per_atom": 0, "band_gap_eV": 3.86, "magnetic_order_without_4f_moments": "none"}, "notes_on_the_results": {"notes": ["With 2% less and more volume (steps of 0.02 in ln V), and the shape and atoms relaxed, the pressure changes by +1.57 and −1.54 GPa, which is a bulk modulus of 77.7 GPa. Each 1% of volume changes a by 0.08% and c by 0.83%.", "The r²SCAN gap changes by +154 meV when squeezed and by −144 meV when stretched, so dE/d ln V is −7.45 eV and dE/dP is 95.9 meV per GPa.", "The least direct gap changes by +153 meV when squeezed and by −143 meV when stretched, so its dE/d ln V is −7.40 eV and its dE/dP is 95.1 meV per GPa.", "The remaining notes are on the crystal's structure and ground state.", "Learned potentials relaxed some other structures of this formula and put them higher, and DFT didn't calculate them, so one may still be lower."]}, "run_times": {"this_property": ["Our DFT code, r²SCAN relaxation in a fixed cell, 5 runs (8 atoms, 288 k-points): from 8 s (1 step) to 13 s (3 steps) on 4 vCPUs (AMD EPYC), summing to 58 s.", "Our DFT code, r²SCAN single point with band energies, 3 runs (8 atoms, 75 k-points): from 7 s (bands at 39 k-points) to 8 s (bands at 40 k-points) on 4 vCPUs (AMD EPYC), summing to 23 s.", "Together these used 5.4 vCPU-minutes."]}}